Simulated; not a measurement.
{"formula": "KNaMg2Si4O10F2", "space_group": "C2/m", "property": "electronic permittivity and Born charges", "method": {"name": "HSE06 perturbation theory, with the ions held, on the structure from r²SCAN", "program": "dft", "known_error": "In our tests of HSE06 on 19 crystals without moments, the electronic permittivity was typically 2% from the measured one, and at worst 35% too low."}, "notes": ["The indices and the reflectance, at normal incidence, hold well below the gap and above the vibrations, and the polarisability is by Clausius and Mossotti's relation. A single permittivity is a mean over directions, and the single index and the reflectance follow from the mean electronic permittivity. The principal indices are listed lowest first, and the birefringence is their spread.", "Tensors have x along a and y in the plane of a and b, and a Born tensor is that of the atom at its site's listed position, with a row for each direction of the field. An element's sites are numbered in the structure's order.", "The structure's stability wasn't tested in HSE06.", "The remaining notes are on the crystal's structure and ground state.", "The gap in r²SCAN is typically 20 to 30% too narrow, by our tests."], "structure": {"cell": {"a": 5.291, "b": 9.079, "c": 10.238, "beta": 101.25}, "sites": [["K", "2a", 0, 0, 0], ["Na", "2d", 0, 0.5, 0.5], ["Mg", "4h", 0, 0.1659, 0.5], ["Si", "8j", 0.0816, 0.33, 0.2259], ["O", "4i", 0.447, 0, 0.8307], ["O", "8j", 0.1407, 0.3187, 0.3833], ["O", "8j", 0.1909, 0.2473, 0.8403], ["F", "4i", 0.0945, 0, 0.3913]], "relaxed_in": "r²SCAN", "starting_structure": "a calculated one from the Materials Project"}, "values": {"electronic_permittivity": 2.33, "refractive_index": 1.53, "principal_refractive_indices": [1.51, 1.532, 1.536], "birefringence": 0.025, "reflectance_below_the_gap": 0.043, "electronic_polarisability_Å3_per_formula_unit": 17.7, "electronic_permittivity_tensor": [[2.36, 0, 0.01], [0, 2.35, 0], [0.01, 0, 2.28]], "born_charges_e": [{"site": "K", "mean": 1.25, "tensor": [[1.19, 0, 0], [0, 1.22, 0], [0, 0, 1.35]]}, {"site": "Na", "mean": 1.0, "tensor": [[1.01, 0, -0.04], [0, 1.04, 0], [-0.07, 0, 0.95]]}, {"site": "Mg", "mean": 2.0, "tensor": [[2.01, 0, 0.05], [0, 1.97, 0], [0.1, 0, 2.02]]}, {"site": "Si", "mean": 3.16, "tensor": [[3.39, 0.04, 0.03], [0, 3.37, -0.07], [0.02, -0.02, 2.72]]}, {"site": "O1", "mean": -1.75, "tensor": [[-1.14, 0, -0.03], [0, -2.86, 0], [-0.02, 0, -1.24]]}, {"site": "O2", "mean": -1.59, "tensor": [[-1.5, -0.09, -0.03], [-0.07, -1.36, 0.13], [-0.04, 0.12, -1.91]]}, {"site": "O3", "mean": -1.72, "tensor": [[-2.35, 0.66, 0], [0.66, -1.5, 0], [0.01, 0, -1.3]]}, {"site": "F", "mean": -1.09, "tensor": [[-1.05, 0, 0.01], [0, -1.26, 0], [0, 0, -0.96]]}]}, "ground_state": {"method": "r²SCAN", "program": "dft", "energy_above_hull_meV_per_atom": 0, "magnetic_order": "none"}, "run_times": {"this_property": ["HSE06 single point (20 atoms, 12 k-points): 10 s on 16 vCPUs (AMD EPYC).", "HSE06 DFPT permittivity and Born charges with their ground state (20 atoms, 12 k-points, further k-points of its own for the field's response): 54 s on 16 vCPUs (AMD EPYC).", "Together these used 17 vCPU-minutes."]}}